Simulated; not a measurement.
{"formula": "YFeB14", "space_group": "Imma", "property": "magnetic ground state among collinear orders", "method": {"name": "r²SCAN", "program": "dft", "known_error": "On metals of V to Ni other than oxides and halides in our tests, it told rightly whether a magnet has a net moment or is an antiferromagnet in 82 of 96, made strong magnets' net moments 14% too large on average, and gave moments to 13 of 22 that have no magnetic order. Its competing phases and elements may have used any of our builds. Put on one zero, their energies agreed within 0.13 meV per atom in nine of ten, but about one magnetic run in fifty ended in another state."}, "notes": ["The moments are spins alone, and a site's is that within a sphere whose radius is about 0.4 of its atom's shortest bond.", "A label such as B2 counts that element's sites, in the structure's order.", "r²SCAN puts the magnetic metals Cr, Fe and Co too low in energy beside many of their compounds, so one that has been made can seem unstable, most of all where that element is among its competing phases.", "Plain r²SCAN's moments in the antiferromagnetic metals that we tested were about right where the measured ones are large, but 1 to 2 μB too high where those are about 2 μB or less. Plain r²SCAN also gives moments, small or large, to many metals that have no magnetic order."], "caution": "Some of these results are doubtful; see the notes after them.", "values": {"magnetic_order": "antiferromagnetic", "kind_of_order_is_decided_in_this_method": true, "net_moment_μB_per_formula_unit": 0.0, "site_moments_μB": {"Fe": [2.71, -2.71], "B2": [0.04, -0.04]}, "list_of_orders": [{"order": "the ground state's order (spins opposed in none of the Fe–Fe pairs at 2.92 Å and all at 6.71 Å)", "energy_meV_per_magnetic_atom": -52}, {"order": "spins opposed in none of the Fe–Fe pairs at 2.92 Å and half at 6.71 Å", "energy_meV_per_magnetic_atom": -28}, {"order": "parallel spins", "energy_meV_per_magnetic_atom": 0}, {"order": "spins opposed in half of the Fe–Fe pairs at 2.92 Å and half at 6.71 Å", "energy_meV_per_magnetic_atom": 24}, {"order": "spins opposed in all of the Fe–Fe pairs at 2.92 Å and none at 6.71 Å", "energy_meV_per_magnetic_atom": 41}]}, "structure": {"cell": {"a": 5.849, "b": 10.561, "c": 8.258}, "sites": [["Y", "4e", 0, 0.25, 0.6343], ["Fe", "4c", 0.25, 0.25, 0.25], ["B", "8h", 0, 0.0879, 0.1686], ["B", "8h", 0, 0.1374, 0.3708], ["B", "8h", 0, 0.1668, 0.9651], ["B", "16j", 0.1605, 0.0602, 0.8387], ["B", "16j", 0.2482, 0.0793, 0.0468]], "relaxed_in": "r²SCAN", "starting_structure": "a calculated one from the Alexandria database"}, "ground_state": {"method": "r²SCAN", "program": "dft", "energy_above_hull_meV_per_atom": 68}, "notes_on_the_results": {"notes": ["By their coarse meshes of k-points, the list's energies can be several meV off.", "Spins are parallel out to 5.85 Å, and opposed in all of the Fe–Fe pairs at 6.70 Å and in all at 7.31 Å. The spins form alternating (010) layers, 5.3 Å apart.", "This is the lowest state found from eight collinear starts. The list's distances and energies, per Fe, are from rougher runs with fewer k-points, on the structure relaxed from parallel spins. With the two compared states relaxed and with the full k-points, this state lies 52 meV per Fe below parallel spins. The list leaves out further states, from +50 up."]}}